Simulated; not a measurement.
{"formula": "As2O3", "space_group": "P2_1/c", "property": "relaxed structure and ground state", "method": {"name": "LAK", "program": "VASP 6.6.1", "in_general": "The crystal is relaxed with density functional theory in VASP, a plane-wave PAW code, using LAK, a meta-GGA functional, with spin. DFT starts from a learned potential's guess (PET-MAD or PET-OMat) where that lies near the starting structure, and from the starting structure too where the guess goes far. A few collinear magnetic orders are tried wherever a moment survives, and the relaxation keeps the starting symmetry unless such an order lowers it. All this is at 0 K, for perfectly ordered crystals, without zero-point energy, spin–orbit coupling, a Hubbard U or long-range dispersion forces. VASP gives the energies, forces and stresses, and our own optimiser moves the atoms and the cell, with the stress corrected for the finite cutoff."}, "structure": {"cell": {"a": 4.627, "b": 13.207, "c": 6.864, "beta": 128.09}, "sites": [["As", "4e", 0.1456, 0.1506, 0.1428], ["As", "4e", 0.2796, 0.1021, 0.7422], ["O", "4e", -0.0059, 0.6042, 0.6536], ["O", "4e", 0.1346, 0.2174, 0.5691], ["O", "4e", 0.3156, 0.6415, 0.4569]], "relaxed_in": "LAK", "starting_structure": "a measured one from the Crystallography Open Database", "before_relaxation": {"space_group": "P2_1/c", "cell": {"a": 4.53, "b": 12.99, "c": 6.698, "beta": 128.56}, "sites": [["As", "4e", 0.1459, 0.1496, 0.1416], ["As", "4e", 0.2846, 0.1017, 0.7423], ["O", "4e", 0.01, 0.6025, 0.6613], ["O", "4e", 0.1271, 0.219, 0.5647], ["O", "4e", 0.3156, 0.6381, 0.4608]]}}, "values": {"volume_Å3_per_atom": 16.51, "density_g_per_cm3": 3.98, "formation_energy_eV_per_atom": -1.307, "band_gap_eV": 4.36, "least_direct_gap_eV": 4.57, "magnetic_order": "none"}, "measured": ["Measured at an unlisted temperature: a = 4.530 Å, b = 12.990 Å, c = 6.698 Å and β = 128.56° (Pertlik, Monatshefte für Chemie - Chemical Monthly, 1978; COD 9009693). The relaxed volume is 7.1% larger. In the measured cell, the relaxed fractional coordinates put every atom within 0.07 Å of its measured place."], "notes_on_the_results": {"notes": ["Relaxed As₂O₃: space group P2_1/c, 20 atoms in the primitive cell, 16.51 Å³ per atom, 3.98 g/cm³", "Neighbours: As1 has 3 O (1 at 1.80, 1 at 1.81 and 1 at 1.82 Å) [AsO₃ trigonal pyramid]. As2 has 3 O (1 at 1.79, 1 at 1.80 and 1 at 1.81 Å) [AsO₃ trigonal pyramid]. O1 has 2 As at 1.80 and 1.82 Å (127° apart). O2 has 2 As at 1.79 and 1.81 Å (135° apart). O3 has 2 As at 1.80 and 1.81 Å (127° apart).", "The strongest bonds, judged by their lengths, form layers, and the shortest contact between those is O–O at 3.44 Å.", "Formation energy: −1.307 eV per atom, from grey As (space group R-3m) and O₂ molecules.", "Magnetism: no moments survive from a start with parallel spins.", "Band gap (LAK): 4.36 eV, indirect, from a point near k = (0.07, 0, 0.05) to a point near k = (0.38, 0, −0.65). The least direct gap is 4.57 eV, at a point near k = (0.31, 0, −0.6). Here k is in the reciprocal axes of the conventional cell."]}, "run_times": {"this_calculation": ["VASP, LAK single point (20 atoms, 16 k-points, spin-polarised, light settings): 10 min on 4 vCPUs (AMD EPYC).", "The learned potential PET-OMat, finite-difference Hessian to precondition DFT's relaxation, 2 runs (20 atoms): 10 to 13 s each on 4 vCPUs (AMD EPYC).", "VASP, LAK relaxation, 2 runs (20 atoms): 17 min (64 k-points, 5 steps) and 36 min (16 k-points, 17 steps) on 16 vCPUs.", "VASP, LAK single point with band energies (20 atoms, 30 k-points, bands at 112 k-points): 14 min on 16 vCPUs (Intel Xeon).", "Together these used 18 vCPU-hours."]}}